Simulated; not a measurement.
{"formula": "TlCeP2S6", "space_group": "P2_1/c", "property": "band gap and magnetic moments under pressure", "method": {"name": "r²SCAN, from cells of slightly less and more volume with the shape and atoms relaxed, at 0 K", "program": "dft", "known_error": "In our tests of r²SCAN on nine mostly stiff crystals without moments, the gap's dE/d ln V was on average 1.0 eV from the measured one and its dE/dP 7 meV per GPa, though a soft crystal's error per GPa can be many times that, and those tests say nothing of a magnet's slopes."}, "notes": ["The slopes leave out spin–orbit coupling, which can change them.", "The remaining notes are on the crystal's structure and ground state.", "r²SCAN leaves the 4f electron of trivalent Ce at the Fermi level, which can make an insulator a metal. A partly filled 4f shell has several states in r²SCAN, and a calculation can end in one that is up to 0.1 eV per atom above the lowest.", "r²SCAN can choose the wrong magnetic order, or give one to a crystal that really has none."], "caution": "Some of these results are doubtful; see the notes after them.", "values": {"gap_slope_with_pressure_meV_per_GPa": -6.9, "gap_slope_with_log_volume_eV": 0.18, "least_direct_gap_slope_with_log_volume_eV": 0.17, "log_moment_slope_with_log_volume": 0.04, "hydrostatic_bulk_modulus_GPa": 25.5}, "structure": {"cell": {"a": 12.151, "b": 7.536, "c": 11.407, "beta": 109.36}, "sites": [["Tl", "4e", 0.1272, 0.0952, 0.373], ["Ce", "4e", 0.352, 0.6071, 0.5975], ["P", "4e", 0.2128, 0.621, 0.2703], ["P", "4e", 0.3302, 0.0988, 0.7563], ["S", "4e", 0.1193, 0.5252, 0.3711], ["S", "4e", 0.1337, 0.7064, 0.0953], ["S", "4e", 0.2279, 0.215, 0.1449], ["S", "4e", 0.3268, 0.6905, 0.865], ["S", "4e", 0.4104, 0.1846, 0.9329], ["S", "4e", 0.4467, 0.5202, 0.1872]], "relaxed_in": "r²SCAN", "starting_structure": "a calculated one from the Materials Project"}, "ground_state": {"method": "r²SCAN", "program": "dft", "energy_above_hull_meV_per_atom": 0, "band_gap_eV": 0.98, "band_gap_with_spin_orbit_eV": 0.91, "magnetic_order": "ferromagnetic", "kind_of_order_is_decided_in_this_method": false}, "notes_on_the_results": {"notes": ["With 2% less and more volume (steps of 0.02 in ln V), and the shape and atoms relaxed, in the same magnetic order, the pressure changes by +0.55 and −0.47 GPa, which is a bulk modulus of 25.5 GPa. Each 1% of volume changes a by 0.51%, b by 0.28% and c by 0.16%, and the angles too.", "The r²SCAN gap changes by −4 meV when squeezed and by +3 meV when stretched, so dE/d ln V is 0.18 eV and dE/dP is −6.9 meV per GPa.", "The gap stays direct, so the least direct gap has nearly the same slope.", "The integral of the spin density's size, which is 0.11 μB per atom, changes by −0.09% when squeezed and by +0.08% when stretched, so d ln m/d ln V is 0.04. The net moment doesn't change.", "A slope of under 1 eV in the volume is within the method's error, so even its sign is unsure.", "The remaining notes are on the crystal's structure and ground state.", "The magnetic order is undecided, since the lowest states are too close to rank with confidence.", "Beside the open 4f shell of trivalent Ce, the gap in r²SCAN usually opens at the 4f levels, and one of this size was typically a third of HSE06's in our tests."]}, "run_times": {"this_property": ["r²SCAN relaxation in a fixed cell, 9 runs (40 atoms, 50 k-points, spin-polarised): from 7.0 min (1 step) to 22 min (8 steps) on 16 vCPUs, summing to 2.2 h.", "r²SCAN single point with band energies, 3 runs (40 atoms, 50 k-points, bands at 33 k-points, spin-polarised): 4.2 to 5.3 min each on 16 vCPUs (AMD EPYC), summing to 14 min.", "Together these used 38 vCPU-hours."]}}